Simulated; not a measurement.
{"title": "A matched pair for the selective deposition of HfO₂: Hf(MeCp)₂Me(OMe), with butanal as the inhibitor, on Ru(0001) and on SiO₂", "precursor": "Hf(MeCp)₂Me(OMe) [methoxo(methyl)bis(methylcyclopentadienyl)hafnium]", "inhibitor": "butanal", "co-reactant": "H₂O [water]", "series": ["Selective deposition: each precursor, after butanal, on two surfaces. The first is bare Ru(0001), and the second is amorphous SiO₂ with 4.1 OH per nm²"], "method": "Plane-wave PAW DFT, on periodic slabs. Learned potentials quenched any glass and proposed the poses and paths, and r²SCAN+rVV10 refined the lowest, so it gives the structures, bond lengths and charges. The other functionals' energies are single points on those structures, with hybrids only where the slab has a gap. A lower pose or path may exist, and only a few sorts of first reaction were searched. On a layer those were up to three sorts at what is left of the surface, and one attack on the inhibitor.", "known_errors": "Such calculations failed our test of whether they predict a measured selectivity. A kinetic rule, which we fixed beforehand, turned their energies into a call of growth on one surface, on the other, or with no selectivity. It was right for 22 of 50 published cases (44%), where always saying “no selectivity” is right for 25. Of the 25 selective cases it got 6 and had 3 backwards, and it called 9 of the other 25 selective. Where all the functionals agreed it was right for 19 of 38. On 24 further cases it got 11, as does that same guess. This tests the slabs, the energies and that rule together, and says nothing of any one energy's accuracy. The simpler comparisons of rates that are given here weren't tested themselves, and neither they nor the methods' agreement should be read as a forecast of whether or where a film grows. Each surface is one small, ideal patch, which is taken to stay as it is. A rate is that of the most reactive site that was found, however scarce, so a face with few such sites can seem as reactive as one with many. Steps, grain boundaries, dirt, later reactions, the precursor's decomposition in the gas and the growth of nuclei are left out, so a ratio of first steps' rates isn't a film's selectivity. This method's transition states missed our check against measurements: r²SCAN+rVV10 put 18 of 19, mostly of small molecules on silicon and metals, lower against the gas than experiments do, and was off by 0.38 eV on average (76% of their mean size, or 3.7 decades in a rate at 250 °C), and rev-vdW-DF2 by 0.30 eV (59%). A second check judged r²SCAN+rVV10's mean errors by pass marks that we fixed beforehand. Its measurements are mostly of small molecules, and its desorptions mostly of weakly bound ones, near 200 K. The 55 free-energy barriers to desorption from metals were 22% off, mostly too high, which passes, but is no better than guessing one value for all (rev-vdW-DF2 was 30% off, mostly too low, and misses). Without Au and Ag r²SCAN+rVV10's error is 32%, which would miss. The 31 on bare oxides and graphite were 18% off, which passes (rev-vdW-DF2 was 29% off, and misses). The 20 prefactors of desorption were 1.5 decades off, mostly too high, which only just passes, but is no better than guessing one value for all. The 16 free-energy barriers to a first reaction on metals were 26% off, mostly too low, which misses (rev-vdW-DF2 was 26% off, mostly too low, and misses). The 14 free-energy barriers to a layer's decomposition on metals were 51% off, mostly too high, which misses, and is no better than guessing one value for all (rev-vdW-DF2 was 50% off, and misses). The worst was four times too high, in a perfect layer that left its fragments no free site, and 3 more layers gave no value. The 10 chances that a precursor reacts at a collision were 4.2 decades off, too high in 8, which misses, and is no better than guessing one value for all (rev-vdW-DF2 was 4.0 decades off, too high in 8, and misses). About half of those references are our estimates from the dose that saturates a face, whereas the calculation is for its best site. The 12 chances that H₂ or CH₄ reacts at a collision with a metal were 1.6 decades off, too high in 12, which passes (rev-vdW-DF2 was 1.0 decades off, too high in 10, and passes). The 43 full layers' densities were 27% off, which misses. On metals the outcome was right for 42 of 43 molecules that react on heating, and 18 of 27 that leave whole, which misses. Another 5 of its slowest cases hadn't ended. No rate was checked for a precursor of Mo, Ru or Hf, on a native oxide, or for any precursor on a layer. The SiO₂ slab isn't in its lowest form. The values here count from the slab as it was prepared, unless they say otherwise.", "definitions": "Energies are electronic ones, in eV, with no zero-point term. A binding energy, a top and a reaction energy count from the surface and the molecule apart, and are negative where they lie lower. A reaction's top is its highest saddle, or what stands in for one, and its products may lie higher still. Its barrier is that top above the whole molecule's bound state, as it's given. No barrier was searched between that state and the gas or a path's start, so the desorption barrier is taken as the binding's size. A reaction's values are those of the site where its path was followed, and its product may lie lower at another. A table of the fastest reaction's rates takes each method's own fastest at each temperature. But on a layer each reaction's way in from the gas was followed too, and gives the top where it's the harder step. A layer's loss counts from the intact layer, with any co-reactant apart. It's that of one of the better-held molecules, so a weaker one may go sooner, and the last ones later. A method that has no value for it is given r²SCAN+rVV10's in the fates. Those and the uptakes are a freshly dosed layer's, before any co-reactant. A star marks what is bound to the surface, and ·H a molecule or ligand that has taken up a hydrogen.", "rates": {"about": "Rates are by transition-state theory, from each named method's energies on r²SCAN+rVV10's structures, with a value for each temperature. The spread is the range of the methods' logarithms. rev-vdW-DF2 and optB88-vdW are close kin, so their agreement shows little. Gases are ideal, with their translation, rigid rotation, symmetry number and spin. Calculated vibrations are r²SCAN+rVV10's harmonic ones, of the whole molecule and of the surface's light atoms that it engages. A small imaginary one counts as real, and any under 50 cm⁻¹ is raised to that. Estimated vibrations come from a rule of ours, which turns a gas's rigid motions into soft vibrations and is fitted to calculated ones, so their prefactors are only typical ones. On 919 calculated states, most of them outside that fit, it misses the free energy's thermal part by 12% on average (about 13-fold in a rate at 280 °C), and by far more with bulky ligands, so it's shifted to match a like calculated state where there is one. For a bulky precursor that is bonded or reacting on an insulator's layer, that shift instead comes from fits of ours to how tightly its structure is held, made on about 4,000 calculated states. With each face left out in turn, they miss those states' thermal part by 5% on average (about threefold in a rate at 250 °C). They're less sure in the most crowded states, and at a top that is no saddle. On a conductor's layer the same fits are used, and are less sure, since they were made on insulators. They're corrected there by half of their mean miss on the clean face, for that precursor or else for others. Every site is taken to cover 0.2 nm², to match the calculated one, to ignore its neighbours and to trap each molecule that strikes it while it's empty. Desorption follows from that by detailed balance. “At once” marks a constant over kT/h, about 10¹³ s⁻¹, where this theory fails and no spread is given. A reaction's rate is how fast an unreacted site is converted for good, if that were its only reaction. A product can fall back until its by-product leaves, or until a further step uses it up, which is assumed to take a second. Only the time that a site spends unreacted is counted, so a rate can exceed that step's. A layer's group that leaves as a molecule counts as lost only once it's in the gas. An H atom that splits off an arriving molecule on a metal is assumed not to return. The rate includes the wait for a molecule, so it can't exceed the collisions, and methods that all reach that limit may still differ on the barrier. Tunnelling, other conformers and a weakly bound molecule's free gliding are left out, so the spread isn't the whole error. These are single steps on an ideal face, and not rates of growth.", "celsius": [150, 250, 350], "pressures_Pa": {"precursor": 10, "inhibitor": 100, "co-reactant": 100}}, "surfaces": {"Ru(0001)": {"is": "bare Ru(0001)", "work_function_eV": {"r²SCAN+rVV10": 5.15}}, "SiO₂": {"is": "amorphous SiO₂ with 4.1 OH per nm²", "note": "This is one patch of 1.5 nm² of one glass, whose sites differ from each other and from other patches'. It has strained small rings, and hollows about 5 Å deep.", "its_form_here": "These are the values of another form of the surface, 0.02 eV below the prepared one in r²SCAN+rVV10, to which it relaxed once a molecule was taken off.", "slab's_band_edges_from_the_vacuum_eV": {"r²SCAN+rVV10": {"highest_filled": -7.93, "lowest_empty": -1.73}, "HSE06-D3(BJ)": {"highest_filled": -8.87, "lowest_empty": -1.54}}}}, "precursor_on_the_clean_surfaces": {"Ru(0001)": {"cell": "1.01 nm², 64 atoms before the gas, 3×3 k-points and 540 eV", "doubts": ["Some of these results are doubtful; see the notes after them."], "whole_molecule": {"held_by": "2 bonds between its Hf and the face's Ru, 4 bonds between its C and the face's Ru, 1 bond between its H and the face's Ru and 1 bond between its O and the face's Ru", "shortest_distances_Å": {"its Hf to the face's Ru": 2.86, "its C to the face's Ru": 2.14, "its H to the face's Ru": 1.84}, "its_most_stretched_bond": "Hf–C, by 27%", "bader_charge_of_the_bound_molecule_e": -0.1, "binding_energy_eV": {"r²SCAN+rVV10": -2.46, "rev-vdW-DF2": -1.85, "optB88-vdW": -1.74, "spread": "0.72 eV (29%)"}, "vibrations": "calculated", "desorption": {"log10_prefactor_per_second_at_250_C": 21.5, "log10_rate_constant_per_second": {"r²SCAN+rVV10": [-8.8, -3.0, 1.0], "rev-vdW-DF2": [-1.5, 2.9, 5.9], "optB88-vdW": [-0.1, 4.0, 6.8], "spread": [8.7, 7.0, 5.8]}}}, "fastest_reaction_by_r²SCAN+rVV10_at_250_C": {"equation": "Hf(MeCp)₂Me(OMe) → C₁₄H₁₉HfO* + H*, by C–H scission", "doubts": ["Some of these results are doubtful; see the notes after them."], "sort": "scission of one of its C–H bonds", "lengths_at_its_top_Å": {"C–H, parting": 1.51}, "bader_charge_of_the_gas's_atoms_at_its_end_e": -0.52, "barrier_eV": {"r²SCAN+rVV10": 0.14, "rev-vdW-DF2": 0.13, "optB88-vdW": 0.16, "spread": "0.03 eV (21%)"}, "top_eV": {"r²SCAN+rVV10": -2.33, "rev-vdW-DF2": -1.73, "optB88-vdW": -1.58, "spread": "0.75 eV (32%)"}, "reaction_energy_eV": {"r²SCAN+rVV10": -3.2, "rev-vdW-DF2": -2.58, "optB88-vdW": -2.44, "spread": "0.76 eV (24%)"}, "vibrations": "calculated", "log10_prefactor_per_second_at_250_C": 13.2, "notes_on_the_results": {"doubts": ["On its path the molecule comes near its periodic image, so the values include that contact."]}}, "log10_rate_of_the_fastest_reaction_per_site_per_second": {"r²SCAN+rVV10": [4.1, 4.1, 4.0], "rev-vdW-DF2": [4.1, 4.1, 4.0], "optB88-vdW": [4.1, 4.1, 4.0], "spread": [0.0, 0.0, 0.0]}, "other_reactions": [{"equation": "Hf(MeCp)₂Me(OMe) → Hf(MeCp)₂(OMe)* + Me*", "no_result": "DFT followed it, but its top, its product or its rate was unsound, so its values are left out. As calculated it wasn't clearly faster than those that are given, though it might be."}], "notes_on_the_results": {"doubts": ["The bound molecule comes within 2.8 Å of its periodic image, so its energy includes that contact.", "The bound molecule has a bond far longer than in the gas (Hf–C, by 27%), so it's only loosely called whole."]}}, "SiO₂": {"cell": "1.45 nm², 101 atoms before the gas, 1×1 k-points and 540 eV", "whole_molecule": {"held_by": "1 hydrogen bond between its O and the face's H", "shortest_distances_Å": {"its O to the face's H": 1.56}, "its_most_stretched_bond": "Hf–O, by 4%", "bader_charge_of_the_bound_molecule_e": 0.09, "binding_energy_eV": {"r²SCAN+rVV10": -1.55, "rev-vdW-DF2": -1.45, "optB88-vdW": -1.84, "HSE06-D3(BJ)": -1.7, "ωB97M-V": -1.61, "spread": "0.39 eV (25%)"}, "vibrations": "calculated", "desorption": {"log10_prefactor_per_second_at_250_C": 20.0, "log10_rate_constant_per_second": {"r²SCAN+rVV10": [2.6, 6.0, 8.2], "rev-vdW-DF2": [3.8, 6.9, 9.0], "optB88-vdW": [-0.9, 3.1, 5.8], "HSE06-D3(BJ)": [0.8, 4.5, 6.9], "ωB97M-V": [1.9, 5.4, 7.7], "spread": [4.7, 3.8, 3.2]}}}, "fastest_reaction_by_r²SCAN+rVV10_at_250_C": {"equation": "O–H* + Hf(MeCp)₂Me(OMe) → O–Hf(MeCp)₂(OMe)* + CH₄", "doubts": ["Some of these results are doubtful; see the notes after them."], "sort": "exchange of its Me with the face's O–H", "lengths_at_its_top_Å": {"O–H, parting": 1.29, "Hf–C, parting": 2.41, "H–C, forming": 1.38, "Hf–O, forming": 3.57}, "barrier_eV": {"r²SCAN+rVV10": 0.81, "rev-vdW-DF2": 0.73, "optB88-vdW": 0.78, "HSE06-D3(BJ)": 0.91, "ωB97M-V": 1.0, "spread": "0.27 eV (33%)"}, "top_eV": {"r²SCAN+rVV10": -0.73, "rev-vdW-DF2": -0.72, "optB88-vdW": -1.06, "HSE06-D3(BJ)": -0.8, "ωB97M-V": -0.61, "spread": "0.45 eV (62%)"}, "reaction_energy_with_the_by_product_in_the_gas_eV": {"r²SCAN+rVV10": -2.88, "rev-vdW-DF2": -2.74, "optB88-vdW": -3.15, "HSE06-D3(BJ)": -2.94, "ωB97M-V": -2.95, "spread": "0.41 eV (14%)"}, "desorption_barrier_of_the_by_product_eV": "The products lie under 0.1 eV higher apart than where the path ended, which may be a strained state.", "vibrations": "calculated and estimated", "log10_prefactor_per_second_at_250_C": 12.4, "notes_on_the_results": {"doubts": ["Another proposed path, which might be lower, came to nothing in DFT."]}}, "log10_rate_of_the_fastest_reaction_per_site_per_second": {"r²SCAN+rVV10": [3.4, 3.3, 2.2], "rev-vdW-DF2": [3.9, 3.1, 2.1], "optB88-vdW": [3.7, 4.1, 4.0], "HSE06-D3(BJ)": [2.4, 3.6, 2.7], "ωB97M-V": [2.5, 2.9, 1.7], "spread": [1.5, 1.2, 2.3]}, "other_reactions": [{"equation": "O–H* + Hf(MeCp)₂Me(OMe) → O–Hf(MeCp)₂Me* + MeOH", "r²SCAN+rVV10": {"top_eV": -0.81, "reaction_energy_with_the_by_product_in_the_gas_eV": -1.07}}]}}, "inhibitor_on_the_clean_surfaces": {"Ru(0001)": {"cell": "1.01 nm², 64 atoms before the gas, 3×3 k-points and 540 eV", "whole_molecule": {"held_by": "2 bonds between its C and the face's Ru, 2 bonds between its O and the face's Ru and 1 bond between its H and the face's Ru", "shortest_distances_Å": {"its C to the face's Ru": 2.16, "its O to the face's Ru": 2.12, "its H to the face's Ru": 1.82}, "its_most_stretched_bond": "C–O, by 12%", "bader_charge_of_the_bound_molecule_e": -0.56, "binding_energy_eV": {"r²SCAN+rVV10": -1.67, "rev-vdW-DF2": -1.35, "optB88-vdW": -1.28, "spread": "0.39 eV (23%)"}, "vibrations": "calculated", "desorption": {"log10_prefactor_per_second_at_250_C": 18.3, "log10_rate_constant_per_second": {"r²SCAN+rVV10": [-1.5, 2.3, 4.8], "rev-vdW-DF2": [2.2, 5.3, 7.4], "optB88-vdW": [3.1, 6.0, 8.0], "spread": [4.6, 3.7, 3.2]}}}, "fastest_reaction_by_r²SCAN+rVV10_at_250_C": {"equation": "butanal → C₄H₇O* + H*, by C–H scission", "doubts": ["Some of these results are doubtful; see the notes after them."], "sort": "scission of one of its C–H bonds", "lengths_at_its_top_Å": {"C–H, parting": 1.49}, "bader_charge_of_the_gas's_atoms_at_its_end_e": -0.89, "barrier_eV": {"r²SCAN+rVV10": 0.11, "rev-vdW-DF2": 0.15, "optB88-vdW": 0.22, "spread": "0.11 eV (100%)"}, "top_eV": {"r²SCAN+rVV10": -1.56, "rev-vdW-DF2": -1.21, "optB88-vdW": -1.06, "spread": "0.50 eV (32%)"}, "vibrations": "calculated", "log10_prefactor_per_second_at_250_C": 13.0, "notes_on_the_results": {"doubts": ["Its reaction energy is that of a lower form of the product, to which no way was calculated."]}}}, "SiO₂": {"cell": "1.45 nm², 101 atoms before the gas, 1×1 k-points and 540 eV", "whole_molecule": {"held_by": "2 hydrogen bonds between its O and the face's H", "shortest_distances_Å": {"its O to the face's H": 1.8}, "bader_charge_of_the_bound_molecule_e": 0.05, "binding_energy_eV": {"r²SCAN+rVV10": -1.19, "rev-vdW-DF2": -1.14, "optB88-vdW": -1.36, "HSE06-D3(BJ)": -1.23, "ωB97M-V": -1.19, "spread": "0.22 eV (18%)"}, "vibrations": "calculated", "desorption": {"log10_prefactor_per_second_at_250_C": 18.0, "log10_rate_constant_per_second": {"r²SCAN+rVV10": [5.1, 7.6, 9.2], "rev-vdW-DF2": [5.7, 8.1, 9.6], "optB88-vdW": [3.0, 5.9, 7.8], "HSE06-D3(BJ)": [4.6, 7.2, 8.9], "ωB97M-V": [5.1, 7.6, 9.2], "spread": [2.7, 2.2, 1.8]}}}, "fastest_reaction_by_r²SCAN+rVV10_at_250_C": {"equation": "O–H* + butanal → O–(butanal·H)*", "doubts": ["Some of these results are doubtful; see the notes after them."], "sort": "addition of the face's O–H across its C=O bond", "lengths_at_its_top_Å": {"O–H, parting": 1.63, "H–O, forming": 1.02, "C–O, forming": 2.07}, "bader_charge_of_the_gas's_atoms_at_its_end_e": -0.03, "barrier_eV": {"r²SCAN+rVV10": 1.19, "rev-vdW-DF2": 1.15, "optB88-vdW": 1.25, "HSE06-D3(BJ)": 1.35, "ωB97M-V": 1.41, "spread": "0.26 eV (22%)"}, "top_eV": {"r²SCAN+rVV10": 0.0, "rev-vdW-DF2": 0.01, "optB88-vdW": -0.12, "HSE06-D3(BJ)": 0.12, "ωB97M-V": 0.22, "spread": "0.34 eV"}, "vibrations": "calculated", "log10_prefactor_per_second_at_250_C": 12.4, "notes_on_the_results": {"doubts": ["By r²SCAN+rVV10 at 250 °C its product mostly falls back, so its rate rests on the assumed further step, and would be higher if that is quicker."]}}, "other_reactions": [{"equation": "butanal → C₄H₈O*, with new covalent bonds", "r²SCAN+rVV10": {"top_eV": 0.66}}]}}, "inhibitor_layers": {"Ru(0001)": {"form": "a layer of C₄H₇O from butanal, held by C–Ru and O–Ru bonds (butanal → C₄H₇O* + ½ H₂)", "molecules_in_the_cell": 6, "molecules_per_nm2": 3.8, "height_Å": 4.8, "bonds_to_the_face": {"C–Ru": {"for_each_molecule": 3.0, "mean_Å": 2.32}, "O–Ru": {"for_each_molecule": 1.5, "mean_Å": 2.18}}, "share_of_the_face_hidden_from_above": 0.96, "widest_opening_from_above_Å": 0.7, "widest_opening_with_one_missing_Å": 2.8, "energy_of_adding_the_first_eV": {"r²SCAN+rVV10": -1.62, "rev-vdW-DF2": -1.35, "optB88-vdW": -1.27, "spread": "0.35 eV (22%)"}, "loss_by_H₂O": {"equation": "C₄H₇O* + H₂O → butanal + OH*", "doubts": ["Some of these results are doubtful; see the notes after them."], "top_eV": {"rev-vdW-DF2": 0.17, "optB88-vdW": 0.21}, "reaction_energy_with_the_by_product_in_the_gas_eV": {"rev-vdW-DF2": 0.55, "optB88-vdW": 0.58}, "vibrations": "calculated", "log10_rate_per_molecule_per_second": {"optB88-vdW": [-0.5]}, "notes_on_the_results": {"doubts": ["This is of H₂O's binding. The face has rearranged under the bound molecule, in that 1 of its Ru–O bonds parted. The binding includes that, and no barrier to it was searched for.", "The layer is crowded, in that its weakest molecule gains 0.3 eV less than a lone one in r²SCAN+rVV10. Any one molecule's loss can relieve that, so a fast loss may only thin the layer."]}}}, "SiO₂": {"no_layer": "No layer was built, since by r²SCAN+rVV10 the whole molecule leaves within a second even at 100 °C, and no reaction that was found would leave a lasting product within an hour at 1 kPa and up to 400 °C."}}, "precursor_on_a_full_layer": {"Ru(0001)": {"cell": "1.57 nm², with 172 atoms in the slab and its layer, 2×2 k-points and a cutoff of 540 eV", "whole_molecule": {"held_by": "no bond or hydrogen bond, going by distances", "shortest_distances_Å": {"its H to an inhibitor's O": 2.27}, "height_of_its_Hf_above_the_undisturbed_layer's_highest_heavy_atom_Å": 2.3, "bader_charge_of_the_bound_molecule_e": 0.0, "binding_energy_eV": {"r²SCAN+rVV10": -0.84, "rev-vdW-DF2": -0.71, "optB88-vdW": -1.02, "spread": "0.31 eV (37%)"}, "vibrations": "estimated", "desorption": {"log10_prefactor_per_second_at_250_C": 18.8, "log10_rate_constant_per_second": {"r²SCAN+rVV10": [10.0, 11.7, 12.8], "rev-vdW-DF2": [11.6, 13.0, "at once"], "optB88-vdW": [7.9, 10.0, 11.4], "spread": [3.7, 3.0, null]}}}, "fastest_reaction_by_r²SCAN+rVV10_at_250_C": {"equation": "Hf(MeCp)₂Me(OMe) → C₁₄H₁₉HfO* + H*, by C–H scission", "doubts": ["Some of these results are doubtful; see the notes after them."], "sort": "scission of one of its C–H bonds", "lengths_at_its_top_Å": {"C–H, parting": 1.84}, "barrier_eV": {"r²SCAN+rVV10": 1.65, "rev-vdW-DF2": 1.76, "optB88-vdW": 1.8, "spread": "0.15 eV (9%)"}, "top_eV": {"r²SCAN+rVV10": 0.8, "rev-vdW-DF2": 1.05, "optB88-vdW": 0.78, "spread": "0.27 eV (34%)"}, "reaction_energy_eV": {"r²SCAN+rVV10": 0.5, "rev-vdW-DF2": 0.75, "optB88-vdW": 0.4, "spread": "0.35 eV (70%)"}, "vibrations": "estimated", "log10_prefactor_per_second_at_250_C": 10.6, "notes_on_the_results": {"doubts": ["By r²SCAN+rVV10 at 250 °C its H could return within a second, so its rate holds only if that H is carried off.", "Its product has a HfC₁₄H₁₉O with no bond to the face or the layer. Whether that would stay wasn't calculated.", "The search moved inhibitors by up to 2.2 Å across the face, and the energies include that. No barrier to those moves was calculated, so the layer may block more than this shows."]}}, "log10_rate_of_the_fastest_reaction_per_site_per_second": {"r²SCAN+rVV10": [-12.8, -11.2, -10.1], "rev-vdW-DF2": [-15.8, -13.6, -12.1], "optB88-vdW": [-11.7, -10.4, -9.5], "spread": [4.1, 3.2, 2.6]}, "other_reactions": [{"equation": "Hf(MeCp)₂Me(OMe) → Hf(MeCp)₂(OMe)* + Me*", "doubts": ["Some of these results are doubtful; see the notes after them."], "r²SCAN+rVV10": {"top_eV": 0.78, "reaction_energy_eV": 0.01}, "notes_on_the_results": {"doubts": ["At 250 °C its product mostly falls back.", "Its product has a HfC₁₃H₁₇O with no bond to the face or the layer. Whether that would stay wasn't calculated."]}}, {"equation": "[C₄H₇O]* + Hf(MeCp)₂Me(OMe) → Me* + [C₄H₇O]Hf(MeCp)₂(OMe)*, where the inhibitor's group is in square brackets", "doubts": ["Some of these results are doubtful; see the notes after them."], "r²SCAN+rVV10": {"top_eV": 0.72, "reaction_energy_eV": -0.81}, "notes_on_the_results": {"doubts": ["Its saddle wasn't followed down to the reactants and the products.", "Its product is a neutral HfC₁₇H₂₄O₂ with no bond to the face or the layer, which could desorb. That wasn't calculated, so its rate isn't that of anything's staying, and leaves out any escape before that product falls back."]}}]}}, "precursor_on_a_layer_with_one_molecule_missing": {"Ru(0001)": {"cell": "1.57 nm², with 160 atoms in the slab and its layer, 2×2 k-points and a cutoff of 540 eV", "not_searched": ["The products of scission of its Hf–Me bond didn't keep their bonds as DFT relaxed them."], "whole_molecule": {"held_by": "no bond or hydrogen bond, going by distances", "shortest_distances_Å": {"its C to the face's Ru": 2.64}, "height_of_its_Hf_above_the_undisturbed_layer's_highest_heavy_atom_Å": 0.5, "bader_charge_of_the_bound_molecule_e": 0.11, "binding_energy_eV": {"r²SCAN+rVV10": -1.19, "rev-vdW-DF2": -0.92, "optB88-vdW": -1.27, "spread": "0.35 eV (29%)"}, "vibrations": "estimated", "desorption": {"log10_prefactor_per_second_at_250_C": 18.8, "log10_rate_constant_per_second": {"r²SCAN+rVV10": [5.9, 8.4, 10.0], "rev-vdW-DF2": [9.1, 11.0, 12.2], "optB88-vdW": [5.0, 7.6, 9.4], "spread": [4.1, 3.4, 2.8]}}}, "fastest_reaction_by_r²SCAN+rVV10_at_250_C": {"equation": "[C₄H₇O]* + Hf(MeCp)₂Me(OMe) → Me* + [C₄H₇O]Hf(MeCp)₂(OMe)*, where the inhibitor's group is in square brackets", "doubts": ["Some of these results are doubtful; see the notes after them."], "sort": "an attack at the O that anchors the inhibitor, with a ligand going to the face's Ru", "lengths_at_its_top_Å": {"Hf–C, parting": 2.57, "Hf–O, forming": 3.06}, "barrier_eV": {"r²SCAN+rVV10": 0.87, "rev-vdW-DF2": 0.85, "optB88-vdW": 0.79, "spread": "0.08 eV (9%)"}, "top_eV": {"r²SCAN+rVV10": -0.32, "rev-vdW-DF2": -0.07, "optB88-vdW": -0.48, "spread": "0.41 eV (128%)"}, "reaction_energy_eV": {"r²SCAN+rVV10": -1.63, "rev-vdW-DF2": -1.33, "optB88-vdW": -1.68, "spread": "0.35 eV (21%)"}, "vibrations": "estimated", "log10_prefactor_per_second_at_250_C": 10.2, "notes_on_the_results": {"doubts": ["Its saddle wasn't followed down to the reactants and the products."]}}, "log10_rate_of_the_fastest_reaction_per_site_per_second": {"r²SCAN+rVV10": [-1.2, -2.0, -3.2], "rev-vdW-DF2": [-4.1, -4.5, -5.2], "optB88-vdW": [0.7, -0.9, -2.9], "spread": [4.8, 3.6, 2.3]}, "other_reactions": [{"equation": "Hf(MeCp)₂Me(OMe) → C₁₄H₁₉HfO* + H*, by C–H scission", "r²SCAN+rVV10": {"top_eV": -0.06, "reaction_energy_eV": -0.63}}]}}, "comparison": {"about": "These are calculated steps on ideal slabs, and no forecast of whether or where a film grows, even where the methods agree. A rule that we built on such steps called 22 of 50 published cases of selective deposition rightly (44%), where always saying “no selectivity” gets 25. What follows comes from the same states as the rates above. The precursor's uptake is how often an empty site gains it for at least a second. Where the bound molecule stays that long, every collision is assumed to count, less any that a calculated saddle before that state turns back. Otherwise it's the collisions times the chance of its likeliest reaction that leaves its central atom there. It has a range where a product can fall back or carry that atom off, or where the whole molecule, if it ignored its neighbours, would fill most sites but leaves within a second, as the further step that uses that state up takes a second or no time. Where r²SCAN+rVV10 has a by-product leave within that second, its calculated exit is the further step, and gives no range. By our own criterion the inhibitor stays where a lone molecule takes the layer's form within 100 s at 100 Pa, and then can't return to the gas within a second. A form that loses an H to a metal, or an acidic one to a bare metallic nitride's N or a metal's adsorbed O (whose hop to the metal is assumed), stays instead unless it's over 0.2 eV uphill in free energy, with that H adsorbed or gone as H₂ at 0.1 Pa, and always where we lack the H's energy. The layer is then taken to be complete, unless heat removes one of its molecules, or takes one over the top of a scission on a metal (other than a β hydrogen's), within a second, which may only thin it, and the precursor then has no rate. Nor has it where a form that wouldn't last crosses such a top, or loses one of two fragments other than H, sooner than it returns to the gas. Otherwise, where no form stays the surface is taken to be clean, though a few molecules may still break there, and where only another form does, whose layer wasn't calculated, the precursor has no rate. A layer is full by our own cut-off on what a further molecule gains, and a missing molecule's site is as it was before the inhibitor came. Further bonds, cross-links and reactions of a molecule's leftover ligands are left out, and only a few sorts of loss were searched. A form that has given off a by-product is assumed not to return, though on a hydroxylated oxide it might, by taking a neighbouring OH's proton.", "the_inhibitor's_fate": {"Ru(0001)": {"note": "These leave out its decomposition, which has no calculated rate.", "r²SCAN+rVV10": ["stays unless it decomposes", "stays unless it decomposes", "stays unless it decomposes"], "rev-vdW-DF2": ["stays unless it decomposes", "stays unless it decomposes", "stays unless it decomposes"], "optB88-vdW": ["stays unless it decomposes", "stays unless it decomposes", "stays unless it decomposes"]}, "SiO₂": {"r²SCAN+rVV10": ["reacts too slowly to stay", "reacts too slowly to stay", "reacts too slowly to stay"], "rev-vdW-DF2": ["reacts too slowly to stay", "reacts too slowly to stay", "reacts too slowly to stay"], "optB88-vdW": ["reacts too slowly to stay", "reacts too slowly to stay", "reacts too slowly to stay"], "HSE06-D3(BJ)": ["reacts too slowly to stay", "reacts too slowly to stay", "reacts too slowly to stay"], "ωB97M-V": ["reacts too slowly to stay", "reacts too slowly to stay", "reacts too slowly to stay"]}}, "log10_of_the_precursor's_uptake_on_Ru(0001)_over_that_on_SiO₂": {"without the inhibitor": {"r²SCAN+rVV10": [0.1, 0.8, 1.8], "rev-vdW-DF2": [0.1, 0.9, 1.9], "optB88-vdW": [0.0, 0.0, 0.1], "spread": [0.1, 0.9, 1.8]}}, "at_250_C": {"without the inhibitor": "By r²SCAN+rVV10, on Ru(0001) the precursor binds by 2.5 eV and stays, and is assumed to be taken up at every collision, which is an upper limit, as any barrier on its way in is left out. On Ru(0001) its bound state already has a bond far longer than in the gas, and so is partly reacted. On SiO₂ the precursor is taken up by reacting (O–H* + Hf(MeCp)₂Me(OMe) → O–Hf(MeCp)₂(OMe)* + CH₄), at about 10^3 s⁻¹. Its calculated uptake is within tenfold on the two by all 3 methods. It's over 1 s⁻¹ on both by all 3 methods."}}}